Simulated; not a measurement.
{"formula": "Nd2Ti2O5S2", "space_group": "I4/mmm", "property": "point defect", "of": {"defect": "Mg on Nd's site"}, "method": {"name": "r²SCAN supercell at one k-point, searched from several starting structures in PBEsol, corrected for its size, and set against HSE06's band edges", "program": "VASP 6.6.1, with our DFT code for the band edges and the permittivity, and pydefect 0.10.1 for the correction", "known_error": "Twenty-four acceptors' levels were 0.26 eV from measured ones on average, and mostly too deep, and localised holes were up to 0.8 eV too deep; formation energies were 0.5 eV off for Schottky and Frenkel pairs, nearly all in halides, and a like calculation of neutral oxygen vacancies was 0.8 eV off."}, "notes": ["Charges from +1 to −1 were calculated, in a supercell of 99 atoms whose images lie 11.5 Å apart. There, at one mean-value k-point, away from Γ, VASP relaxed eleven defect structures with PBEsol, and then, with r²SCAN, the best at each charge that the defect held. A relaxation stops, often at its first step in the second functional, once it is predicted to gain under 4 meV more in the first or 8 meV in the second, and that gain is counted. One that runs out of steps may have up to 50 meV left. The size correction (after Kumagai and Oba) uses a static permittivity of 24 to 117 by axis.", "Aligned by the mean electrostatic potential, HSE06's valence-band top lies 0.37 eV below r²SCAN's, and its conduction-band bottom 0.45 eV above r²SCAN's, whose gap is 1.20 eV with the supercell's settings. The 4f electrons of Nd are held in the core, so any band edge, level or trapping that they would bring is left out. Unless it is said below, a deep level stays put while those edges move, so its depth changes by that edge's shift.", "O₂ is taken as no richer than at 1000 K and 1 bar, and all else is at 0 K.", "Only the nearest neighbours are listed, so longer bonds may be left out.", "The remaining notes are on the crystal's structure and ground state.", "Nd is calculated as trivalent, with its 4f electrons held in the core, so their moment and levels are left out. Its PAW file is pslibrary's, regenerated with an added f projector that was set by agreement with VASP.", "The gap in r²SCAN is typically 20 to 30% too narrow, by our tests."], "caution": "Some of these results are doubtful; see the notes after them.", "values": {"host_band_gap_eV": 2.03, "stable_charges": [0, -1], "further_charges_may_be_stable": true, "transition_levels": [{"charges": "0/-1", "above_valence_band_eV": 0.28, "below_conduction_band_eV": 1.75}], "formation_energy_with_fermi_level_at_valence_band_top_eV": {"0": 2.23, "-1": 2.51}, "formation_energy_with_fermi_level_in_mid_gap_eV": 1.5, "growth_for_these_energies": {"favours_the_defect": "most", "chemical_potentials_from_elements_at_0_K_eV": {"Mg": -3.56, "Nd": -6.08}, "in_equilibrium_with": ["solid NdS₂ from the Materials Project", "solid MgTi₂O₅ from the Materials Project"]}, "unpaired_electrons_outside_4f_shells": {"0": 1, "-1": 0}}, "structure": {"cell": {"a": 3.847, "c": 23.306}, "sites": [["Nd", "4e", 0, 0, 0.3349], ["Ti", "4e", 0, 0, 0.0769], ["O", "2a", 0, 0, 0], ["O", "8g", 0, 0.5, 0.0958], ["S", "4e", 0, 0, 0.2032]], "relaxed_in": "r²SCAN", "starting_structure": "a measured one from the Crystallography Open Database"}, "ground_state": {"method": "r²SCAN", "program": "our DFT code", "energy_above_hull_meV_per_atom": 0, "magnetic_order_without_4f_moments": "none"}, "notes_on_the_results": {"notes": ["At the level (0/−1) the hole is localised on a single S (one with 1 Mg, 4 Nd and 1 Ti neighbours). Its energy is taken from the orbital that it empties, in the distorted cell with that orbital filled, since r²SCAN would spread it out, and moves with the valence-band top from r²SCAN to HSE06. In our tests holes that spread this far over their neighbours came out 0.2 to 0.3 eV too deep in a cell of the usual size. So this acceptor may really be shallow. It isn't known whether the defect can turn positive, since no starting structure put a second hole into the first one's distortion.", "At a charge of −1, it has 5 S at 2.47 to 2.58 Å, where Nd had 4 O at 2.51 Å and 5 S at 2.86 to 3.07 Å (of which 4 O are now 3.16 Å away), and lies 0.7 Å off the site. At a charge of 0 the defect has the localised hole. 46% of its orbital is on one S. The S's bond to Mg, of 2.47 Å, lengthens by 1.20 Å, its 4 bonds to Nd, of 2.84 Å, lengthen by 0.03 Å, and its bond to Ti, of 2.87 Å, lengthens by 0.17 Å.", "The following capture's numbers are only for information, and aren't settled, since the carrier is loosely trapped, and in GaN such a one's emission came out 0.8 eV too low. At a charge of 0 the defect can capture an electron from the conduction-band bottom, which frees 1.74 eV. The atoms then move, by 7.0 amu^½ Å in mass-weighted distance, and give 0.46 eV to phonons, so the emission peaks at 1.28 eV. Of that relaxation, 0.24 eV is the correction for the cell's size, mostly for the ions' polarisation beyond it. The motion and its forces are only those within the cell. By the forces that set off that motion, the phonons' mean energy is 55 meV, and so the Huang–Rhys factor is 8.5. That makes the band 0.37 eV wide at half its height in the cold, and 0.42 eV at 300 K. The two states' parabolas cross 0.89 eV up, which is the classical barrier to capture without light. Any error in HSE06's gap passes into these energies.", "With the Fermi level at the valence-band top, the formation energy is 4.37 eV at a charge of +1. By these runs that charge is never stable, and in a larger cell the defect may not keep it."]}, "run_times": {"this_property": ["Our DFT code, r²SCAN single point (11 atoms, 49 k-points): 8 s on 4 vCPUs (Intel Xeon).", "Our DFT code, HSE06 single point with band energies (11 atoms, 147 k-points, bands at 2 k-points): 2.1 min on 16 vCPUs (Intel Xeon).", "Our DFT code, r²SCAN single point with band energies (11 atoms, 144 k-points, bands at 4 k-points): 9 s on 4 vCPUs (Intel Xeon).", "Our DFT code, r²SCAN DFPT Γ-point phonons, permittivity and Born charges with their ground state (11 atoms, 128 k-points, 512-point k-mesh for the field's response in a reduced basis, 1,536-point k-mesh for the sum of the electric susceptibility): 11 min on 16 vCPUs (AMD EPYC).", "pydefect, finite-size charge corrections, 19 runs: 2 to 4 s each on 4 vCPUs, summing to 51 s.", "Its runs, timed or not, include those on the perfect crystal, and any on an element, but not those behind its hull of competing phases."]}}